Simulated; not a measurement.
{"formula": "Sr3Pd4Ge4", "space_group": "I-43m", "property": "relaxed structure and formation energy", "method": {"name": "r²SCAN", "program": "dft", "known_error": "On alloys and other crystals with few anions or none in our tests, it missed measured formation enthalpies by 0.05 eV per atom and volumes by 1.5% on average. Its competing phases and elements may have used any of our builds. Put on one zero, their energies agreed within 0.13 meV per atom in nine of ten, but about one magnetic run in fifty ended in another state."}, "notes": ["A learned potential took the relaxation's first steps, and DFT finished it. No distortion of lower symmetry was looked for, except any that an order of spins or orbitals brings, so the crystal may be unstable against one.", "The hull is built from a list of measured and predicted phases of these elements, in the same method. Most of those were relaxed by a learned potential and then loosely by DFT, which in a few left the potential's cell as it was.", "In our tests the cohesive energies of 22 transition metals missed by 0.4 eV per atom on average, and a compound carries its elements' errors in proportion.", "The states at the Fermi level are averaged over about 0.1 eV.", "The formation energy is relative to fcc Sr (ferromagnetic in r²SCAN, unlike the real metal; the moments lower that metal by about 8 meV per Sr atom), fcc Pd (ferromagnetic in r²SCAN, unlike the real metal; the moments lower that metal by about 10 meV per Pd atom) and diamond Ge."], "values": {"formation_energy_eV_per_atom": -0.694, "energy_above_hull_meV_per_atom": 80, "cohesive_energy_eV_per_atom": 4.09, "band_gap_eV": 0.0, "states_at_fermi_level_per_eV_per_atom": 0.57, "unenhanced_sommerfeld_coefficient_mJ_per_K2_per_mol_of_atoms": 1.34, "density_g_per_cm3": 6.72, "volume_Å3_per_atom": 21.98, "magnetic_order": "none", "dimensions_of_bonding": 3, "is_polar": false, "nearest_neighbours_Å": {"Pd–Ge": 2.41, "Sr–Ge": 3.21}, "neighbours": {"Sr": "8 Ge (4 at 3.21 and 4 at 3.80 Å), 4 Pd at 3.22 Å and 4 Sr at 3.92 Å", "Pd": "4 Ge (1 at 2.41 and 3 at 2.58 Å), 3 Pd at 3.11 Å and 3 Sr at 3.22 Å", "Ge": "4 Pd (1 at 2.41 and 3 at 2.58 Å) and 6 Sr (3 at 3.21 and 3 at 3.80 Å)"}, "lowest_mixture_of_other_formulas": [{"formula": "Sr5Pd6Ge6", "space_group": "Im-3m", "share_of_atoms": 0.773, "formation_energy_eV_per_atom": -0.785, "structure_is_by_analogy": true}, {"formula": "SrPd2Ge2", "space_group": "I4/mmm", "share_of_atoms": 0.227, "formation_energy_eV_per_atom": -0.731, "structure_is_from": "the Materials Project"}], "energy_above_that_mixture_meV_per_atom": 79}, "structure": {"cell": {"a": 7.849}, "sites": [["Sr", "6b", 0, 0.5, 0.5], ["Pd", "8c", 0.1402, 0.1402, 0.1402], ["Ge", "8c", 0.3174, 0.3174, 0.3174]], "relaxed_in": "r²SCAN", "before_relaxation": {"source": "a calculated one from the Alexandria database", "space_group": "I-43m", "cell": {"a": 7.91}, "sites": [["Sr", "6b", 0, 0.5, 0.5], ["Pd", "8c", 0.1402, 0.1402, 0.1402], ["Ge", "8c", 0.3175, 0.3175, 0.3175]]}}, "notes_on_the_results": {"notes": ["The crystal lies 80 meV per atom above another structure of this formula, one from OQMD in space group Immm. That structure has a formation energy of −0.773 eV per atom and 22.0 Å³ per atom, and is listed with 11 atoms in its primitive cell. On its own mesh of k-points, that structure's gap is zero in r²SCAN.", "No lower state came from starting with parallel or opposed spins."]}, "run_times": {"relaxation_and_ground_state": ["The learned potential PET-MAD, first guess at the structure, which DFT may not use (11 atoms): 14 s on 4 vCPUs (AMD EPYC).", "r²SCAN single point, 6 runs (11 atoms): from 15 s (32 k-points, spin-polarised) to 35 s (8×8×8 k-mesh) on 4 vCPUs (Intel Xeon), summing to 2.3 min.", "r²SCAN single point, 5 runs (spin-polarised, light settings): from 6 s to 32 s (both of those: 22 atoms, 108 k-points) on 16 vCPUs, summing to 1.9 min.", "r²SCAN relaxation (11 atoms, 6×6×6 k-mesh, 4 steps): 19 s on 4 vCPUs (Intel Xeon).", "r²SCAN single point with band energies (11 atoms, 6×6×6 k-mesh, bands at 50 k-points): 41 s on 4 vCPUs (Intel Xeon).", "Together these used 44 vCPU-minutes."]}}